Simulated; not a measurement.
{"formula": "MoSe2", "space_group": "R3m", "property": "point defect", "of": {"defect": "interstitial Mo"}, "method": {"name": "HSE06 supercell at one k-point, with the atoms held where r²SCAN+rVV10 left them after a search in PBEsol, and corrected for its size, with a higher spin's energy counted from its closed shell's by a second code", "program": "VASP 6.6.1, with our DFT code for the band gap and the permittivities, our DFT code for the step to the valence-band top, our DFT code for the energy of a higher spin against its closed shell, and pydefect 0.10.1 for the correction", "known_error": "This sort of defect wasn't checked systematically, but donors' levels deeper than 0.1 eV were 0.3 eV from measured ones on average, and anion vacancies' 0.5 eV. Any check of this hybrid's levels against measurement, here or in the notes, used r²SCAN's step from the supercell's highest filled level to the valence-band top. None was repeated with the hybrid's own step, which is used here. That step is calculated in our DFT code, and is taken to be the same in VASP. None of those checks against measurement had a state whose energy was counted from its closed shell's by a second code, as one is here."}, "notes": ["Charges from +4 to −4 were calculated, in a supercell of 48 atoms whose images lie 10.1 Å apart. There, at one mean-value k-point, away from Γ, VASP relaxed 28 defect structures with PBEsol, and then, with r²SCAN+rVV10, the best at each charge that the defect held. A relaxation stops, often at its first step in the second functional, once it is predicted to gain under 4 meV more in the first or 8 meV in the second, and that gain is counted. One that runs out of steps may have up to 50 meV left. The size correction (after Kumagai and Oba) uses a static permittivity of 6.9 to 16.4 by axis."], "caution": "Some of these results are doubtful; see the notes after them.", "structure": {"cell": {"a": 3.308, "c": 19.602}, "sites": [["Mo", "3a", 0, 0, 0], ["Se", "3a", 0, 0, 0.2489], ["Se", "3a", 0, 0, 0.4178]], "relaxed_in": "r²SCAN+rVV10", "starting_structure": "a calculated one from the Open Quantum Materials Database"}, "values": {"host_band_gap_eV": 1.41, "stable_charges": [3, 2, 1, 0], "further_charges_may_be_stable": true, "transition_levels": [{"charges": "+3/+2", "above_valence_band_eV": 0.01, "below_conduction_band_eV": 1.4}, {"charges": "+2/+1", "above_valence_band_eV": 0.54, "below_conduction_band_eV": 0.87}, {"charges": "+1/0", "above_valence_band_eV": 1.09, "below_conduction_band_eV": 0.32}]}, "ground_state": {"method": "r²SCAN+rVV10", "program": "our DFT code", "energy_above_hull_meV_per_atom": 0, "magnetic_order": "none"}, "notes_on_the_results": {"notes": ["VASP then ran HSE06 on six of the defect's structures and on the perfect cell, with the atoms held. Those are the states that were stable in r²SCAN or might become so, and the hybrid hasn't tested any other charge. The valence-band top is the perfect cell's highest level, moved by HSE06's own step from its k-point to the true top, and the gap of 1.4 eV is HSE06's by our DFT code. The step from the perfect cell's highest filled level to the valence-band top is 0.47 eV, by two HSE06 runs in our DFT code on r²SCAN+rVV10's structures: the perfect supercell at its one k-point, and the crystal's own cell on a k-mesh. Having only one k-point shifts that level, usually downwards through the exact exchange, and counting the step from it cancels that error.", "A charge of −1 isn't counted, since its last carriers may belong to the host, and stay near the defect only in so small a cell. But it may be a real state of the defect.", "As the Fermi level rises through the gap, the defect's charge seems to go from +3 to +2, then +1, then 0, then −1. (+3/+2) lies 0.01 eV above the valence-band top and 1.40 eV below the conduction-band bottom. (+2/+1) lies 0.54 eV above the valence-band top and 0.87 eV below the conduction-band bottom. (+1/0) lies 1.09 eV above the valence-band top and 0.32 eV below the conduction-band bottom. (0/−1) isn't settled, and came out 1.38 eV above the valence-band top and 0.03 eV below the conduction-band bottom.", "At a charge of +3, with three unpaired electrons and 76% of the atoms' spin on one Mo, it has 6 Se at 2.52 to 2.59 Å. At a charge of +2, with two unpaired electrons and 64% of the atoms' spin on one Mo, it has 6 Se at 2.48 to 2.59 Å. At a charge of +1, with one unpaired electron and 59% of the atoms' spin on one Mo, it has 6 Se at 2.46 to 2.60 Å. At a charge of 0, it has 6 Se at 2.44 to 2.64 Å and 1 Mo at 2.96 Å. At a charge of −1, with one unpaired electron and 60% of the atoms' spin on four Mo, it has 6 Se at 2.41 to 2.67 Å and 1 Mo at 2.92 Å.", "Where a closed shell's last filled and first empty orbitals lay close in energy and were at least partly localised, our DFT code relaxed it in r²SCAN+rVV10 both without spin and as a triplet. For the charge of +2, where they lay 0.62 eV apart, the triplet was then relaxed in VASP too, and there it lies 0.07 eV lower than the closed shell, and so takes its place. So the spin at +2 is unsure in r²SCAN+rVV10. The same test on that triplet gave a quintet, which lies 0.39 eV higher than the triplet once the spread carriers have moved with the band edges (0.19 eV higher before). For the charge of 0, where they lay 0.42 eV apart, the triplet lies 0.30 eV higher than the closed shell once the spread carriers have moved with the band edges (0.10 eV higher before). So the spin at 0 is unsure in r²SCAN+rVV10. For the charge of −2, where they lay 0.16 eV apart, the triplet was then relaxed in VASP too, and there it lies 0.04 eV lower than the closed shell, and so takes its place. So the spin at −2 is unsure in r²SCAN+rVV10. The same test on that triplet gave a quintet, which puts an electron into the conduction band, and so isn't counted as a state of the defect; its total energy is 0.25 eV higher than the triplet's. Our DFT code then ran HSE06 on both spins, each held at its own structure in r²SCAN+rVV10. The higher spin's energy is VASP's for the closed shell plus our DFT code's difference, and its atoms' spins are our DFT code's, by Hirshfeld's partition. In HSE06 the triplet at +2 is 0.12 eV lower than the closed shell, and takes its place. That is too near for HSE06 to settle the spin. In HSE06 the quintet at +2 is 0.10 eV higher than the closed shell. At the triplet's structure instead, the quintet lies 0.21 eV higher than the closed shell. In HSE06 the triplet at 0 is 0.07 eV higher than the closed shell. That is too near for HSE06 to settle the spin. At the closed shell's structure instead, the triplet lies 0.21 eV higher than the closed shell. In HSE06 the triplet at −2 is 0.04 eV lower than the closed shell, and takes its place. That is too near for HSE06 to settle the spin. In HSE06 the quintet at −2 is 0.07 eV higher than the closed shell. At the triplet's structure instead, the quintet puts a carrier into a band. No state with opposed spins and no net moment was sought.", "Where Mo has a partly filled d or f shell, its levels are less sure, since its structures and spins are r²SCAN's, and a hybrid too can misplace such a shell. That near the valence-band top, and at so high a charge, (+3/+2) may not lie in the gap at all, given the error of the correction for the cell's size.", "Each charge's spin was chosen in PBEsol, unless a triplet was run as above, and at a k-point that splits degenerate levels, so a higher one may be the true one. Only its likeliest places were calculated, so a lower one may have been missed. Only the nearest neighbours are listed, so longer bonds may be left out.", "The remaining notes are on the crystal's structure and ground state.", "At its size, the gap in r²SCAN+rVV10 is typically 20 to 40% too narrow, by our tests, and can be under half the real one."]}, "run_times": {"this_property": ["Our DFT code, r²SCAN single point, 2 runs (3 atoms): 2 s (196 k-points) and 3 s (722 k-points) on 4 vCPUs (AMD EPYC).", "Our DFT code, r²SCAN single point with band energies, 4 runs (3 atoms): from 3 s (196 k-points, bands at 19 k-points) to 4 s (432 k-points, bands at 4 k-points) on 4 vCPUs (AMD EPYC), summing to 14 s.", "Our DFT code, HSE06 single point with band energies (3 atoms, 256 k-points, bands at 4 k-points): 20 s on 16 vCPUs (AMD EPYC).", "Our DFT code, r²SCAN DFPT Γ-point phonons, permittivity and Born charges with their ground state (3 atoms, 256 k-points, 256-point k-mesh for the density and further k-points of its own for the field's response): 13 s on 4 vCPUs (AMD EPYC).", "pydefect, finite-size charge corrections, 49 runs: 2 to 4 s each on 4 vCPUs, summing to 2.2 min.", "Our DFT code, r²SCAN+rVV10 relaxation of a supercell's atoms, to compare its spins, 10 runs (49 atoms, 1 k-point): from 62 s (1 step) to 9.8 min (spin-polarised, 3 steps) on 4 vCPUs (Intel Xeon), summing to 43 min.", "Our DFT code, HSE06 single point of a supercell, to compare its spins, 11 runs (49 atoms, 1 k-point): from 1.9 min to 13 min (spin-polarised) on 4 vCPUs (Intel Xeon), summing to 80 min.", "Our DFT code, HSE06 single point of the perfect supercell for the step to the valence-band top (48 atoms, 1 k-point): 12 s on 16 vCPUs (Intel Xeon).", "Our DFT code, HSE06 single point with band edges for the step to the valence-band top (3 atoms, 324 k-points): 8 s on 16 vCPUs (Intel Xeon).", "Its runs, timed or not, include those on the perfect crystal, and the semilocal search for the defect's structures."]}}